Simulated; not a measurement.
{"formula": "Pr2(HPO3)3·H2O", "space_group": "P2_1/c", "property": "point defect", "of": {"defect": "F on O's site", "site": ["O", "4e", 0.3447, 0.1165, 0.7973]}, "method": {"name": "DD-RSH-CAM supercell at one k-point, with the atoms held where r²SCAN left them after a search in PBEsol, and corrected for its size", "program": "VASP 6.6.1, with our DFT code for the band gap and the permittivities, and pydefect 0.10.1 for the correction", "known_error": "Seventeen donors' levels were 0.19 eV from measured ones on average, but the six deeper than 0.1 eV were 0.4 off and the worst 1.7."}, "notes": ["Only the nearest neighbours are listed, so longer bonds may be left out.", "In our tests on nine oxides of Zn, Cd or main-group metals, DD-RSH-CAM's gap was always wider than the measured one, by 0.7 eV on average. So this gap may be too wide, and levels may lie nearer one edge or both than is given.", "The remaining notes are on the crystal's structure and ground state.", "Pr is calculated as trivalent, with its 4f electrons held in the core, so their moment and levels are left out. Its PAW file is pslibrary's, regenerated with an added f projector that was set by agreement with VASP.", "The gap in r²SCAN is usually too narrow, but the 4f levels that are left out, above all Pr's and Tb's, can really lie inside a wide gap, and make the real one narrower still."], "caution": "Some of these results are doubtful; see the notes after them.", "values": {"host_band_gap_eV": 9.81, "stable_charges": [1, -1], "transition_levels": [{"charges": "+1/-1", "above_valence_band_eV": 5.75, "below_conduction_band_eV": 4.06}]}, "structure": {"cell": {"a": 9.634, "b": 8.048, "c": 13.611, "beta": 113.51}, "sites": [["Pr", "4e", 0.0903, 0.2129, 0.4619], ["Pr", "4e", 0.317, 0.0791, 0.2676], ["H", "4e", 0.1439, 0.7453, 0.3339], ["H", "4e", 0.2784, 0.0713, 0.8298], ["H", "4e", 0.3053, 0.7294, 0.5213], ["H", "4e", 0.3603, 0.0307, 0.7515], ["H", "4e", 0.5026, 0.6077, 0.4794], ["P", "4e", 0.0446, 0.6159, 0.3289], ["P", "4e", 0.2678, 0.6953, 0.1001], ["P", "4e", 0.4447, 0.2489, 0.0542], ["O", "4e", 0.0571, 0.1682, 0.1142], ["O", "4e", 0.0609, 0.0885, 0.2895], ["O", "4e", 0.1398, 0.0362, 0.8797], ["O", "4e", 0.1444, 0.5641, 0.0446], ["O", "4e", 0.1924, 0.6718, 0.6435], ["O", "4e", 0.3362, 0.1894, 0.1052], ["O", "4e", 0.3447, 0.1165, 0.7973], ["O", "4e", 0.3431, 0.1557, 0.4529], ["O", "4e", 0.4115, 0.6185, 0.181], ["O", "4e", 0.4179, 0.6597, 0.8707]], "relaxed_in": "r²SCAN", "starting_structure": "a measured one from the Crystallography Open Database"}, "ground_state": {"method": "r²SCAN", "program": "our DFT code", "energy_above_hull_meV_per_atom": 29, "magnetic_order_without_4f_moments": "none"}, "notes_on_the_results": {"notes": ["Charges from +1 to −1 were calculated, in a supercell of 160 atoms whose images lie 12.6 Å apart. There, at one mean-value k-point, away from Γ, VASP relaxed eleven defect structures with PBEsol, and then, with r²SCAN, the best at each charge that the defect held. A relaxation stops, often at its first step in the second functional, once it is predicted to gain under 4 meV more in the first or 8 meV in the second, and that gain is counted. One that runs out of steps may have up to 50 meV left. The size correction (after Kumagai and Oba) uses a static permittivity of 6.5 to 7.5 by axis. Of three sites it is on the one that is lowest at a charge of +1, by 0.42 and 0.60 eV in PBEsol. Its other charges were started only there, and on another site its levels may differ. Of the ten sites that O has, only three were calculated.", "VASP then ran DD-RSH-CAM on three of the defect's structures and on the perfect cell, with the atoms held. Those are the states that were stable in r²SCAN or might become so, and the hybrid hasn't tested any other charge. The valence-band top is the perfect cell's highest level, moved by r²SCAN's step from its k-point to the true top, and the gap of 9.8 eV is DD-RSH-CAM's by our DFT code. The 4f electrons of Pr are held in the core, so any band edge, level or trapping that they would bring is left out. DD-RSH-CAM's share of exact exchange falls from 100% at short range to 35% at long range, which is the inverse of the crystal's electronic permittivity, and is half way between at 0.4 Å.", "As the Fermi level rises through the gap, the defect's charge goes from +1 to −1. (+1/−1) lies 5.75 eV above the valence-band top and 4.06 eV below the conduction-band bottom. It takes more than one electron at once (negative U), and there the charge 0 lies 2.26 eV higher.", "Counting from the valence-band top, the study from r²SCAN's energies, in HSE06's gap of 7.4 eV, has (+1/−1) at 3.99 eV. That puts (+1/−1) 3.44 eV below HSE06's conduction-band bottom.", "At a charge of +1, it has 2 H at 1.31 to 1.43 Å, where O had 2 H at 0.98 Å, and lies 0.3 Å off the site. At a charge of −1, it has 5 H at 2.10 to 2.86 Å, 2 Pr at 2.32 to 2.91 Å and 1 P at 2.72 Å, where O had 4 H at 0.98 to 2.95 Å and 1 Pr at 2.48 Å, and lies 1.2 Å off the site, and one H atom has moved 1.5 Å off its site.", "At a charge of +1, DD-RSH-CAM leaves a force of 1.7 eV/Å, net of any in the perfect cell, on an atom, so that state might gain up to some tenths of an eV by relaxing."]}, "run_times": {"this_property": ["Our DFT code, r²SCAN DFPT permittivity and Born charges with their ground state (80 atoms, 12 k-points): 6.5 min on 16 vCPUs (AMD EPYC).", "Our DFT code, RPA@r²SCAN dielectric matrix at one q-point with its ground state (80 atoms, 1 k-point, 4,036 empty bands, 100 eV screening cutoff): 3.4 min on 16 vCPUs (AMD EPYC).", "Our DFT code, DD-RSH-CAM single point (80 atoms, 9 k-points): 3.8 min on 32 vCPUs (Intel Xeon).", "Our DFT code, DD-RSH-CAM's screened stand-in single point with band energies (80 atoms, 9 k-points, bands at 2 k-points): 3.7 min on 32 vCPUs (AMD EPYC).", "Our DFT code, r²SCAN single point (80 atoms, 12 k-points): 16 s on 16 vCPUs (Intel Xeon).", "Our DFT code, HSE06 single point with band energies (80 atoms, 9 k-points, bands at 2 k-points): 4.7 min on 32 vCPUs (Intel Xeon).", "Our DFT code, r²SCAN single point with band energies (80 atoms, 24 k-points, bands at 4 k-points): 43 s on 16 vCPUs (Intel Xeon).", "Our DFT code, r²SCAN DFPT Γ-point phonons, permittivity and Born charges with their ground state (80 atoms, 12 k-points): 75 min on 16 vCPUs (AMD EPYC).", "pydefect, finite-size charge corrections, 13 runs: 2 to 3 s each on 4 vCPUs (AMD EPYC), summing to 35 s.", "Its runs, timed or not, include those on the perfect crystal, and the semilocal search for the defect's structures."]}}